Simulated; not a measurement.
{"formula": "Fe2NiIr6", "space_group": "P4_2/mnm", "property": "altermagnetism and spin splitting", "method": {"name": "r²SCAN", "program": "The DFT code and BoltzTraP2 26.3.1", "known_error": "Its classing of a given order agreed with a second analysis for all 137 antiferromagnets in our tests, and r²SCAN overstated the largest splitting by 40% in the one metal that we set against photoemission (Yang et al., arXiv:2405.12575)."}, "notes": ["In the calculated order, spins are parallel out to 2.70 Å, and opposed in all of the Fe–Ni pairs at 3.71 Å and in none of the Fe–Fe pairs at 3.83 Å. The real crystal's pattern can be another.", "The remaining notes are on the crystal's structure and ground state.", "r²SCAN puts the magnetic metals Cr, Fe and Co too low in energy beside many of their compounds, so one that has been made can seem unstable, most of all where that element is among its competing phases.", "r²SCAN can give a metal moments that are too large, or that the real one lacks, and can choose the wrong order."], "structure": {"cell": {"a": 7.946, "c": 3.827}, "sites": [["Fe", "4f", 0.33, 0.33, 0], ["Ni", "2a", 0, 0, 0], ["Ir", "4g", 0.3399, 0.6601, 0], ["Ir", "8i", 0.0062, 0.6697, 0]], "relaxed_in": "r²SCAN", "starting_structure": "a calculated one from the Alexandria database"}, "values": {"is_altermagnet": true, "largest_spin_moment_within_a_sphere_μB": 3.09, "wave_type": "d", "mean_splitting_in_the_top_1_eV_of_filled_states_eV": 0.051, "mean_splitting_in_the_bottom_1_eV_of_empty_states_eV": 0.048, "largest_splitting_in_those_filled_states_eV": 0.503, "largest_spin_polarisation_of_a_current_percent": null, "is_clearly_below_other_sorts_of_order": true, "best_other_order_less_best_altermagnet_meV_per_magnetic_atom": 12}, "ground_state": {"method": "r²SCAN", "program": "dft", "energy_above_hull_meV_per_atom": 50, "magnetic_order": "antiferromagnetic"}, "notes_on_the_results": {"notes": ["It is an altermagnet, of d-wave type. No translation or inversion takes one spin's atoms to the other's, but a fourfold screw rotation does. So the two spins' bands are split, with a sign that changes across two surfaces through Γ. Of the orders that were searched, the best that isn't an altermagnet lies 12 meV per Fe or Ni atom higher. That compares the best order of each sort on the structure and k-points of the search's rougher runs, and so leaves out what each gains by relaxing. An order that alternates from cell to cell is no altermagnet. For each of the 5 distinct ways to double the cell, the one that is most like this order was also run, with no atom moved from this order's own relaxed structure. The lowest of those, which alternates across the (100) planes, lies 22 meV per Fe or Ni atom higher. The energy that is given for the best other order counts the lowest of the doubled cells too.", "The splittings leave out spin–orbit coupling, and are between each band and the same band of the other spin at its k-point. A mean splitting is over a mesh of 1,009 k-points that is skewed to keep off the planes where symmetry allows no splitting. The largest splitting found in the top 1 eV of the filled states is 0.50 eV, between −0.48 and +0.03 eV from the Fermi level, at a point near k = (0.21, 0.21, 0.5). Bands are paired in order of energy, which understates a splitting where they cross. By BoltzTraP2, at 300 K and with one relaxation time for both spins, a current is polarised by 5% at most, which is less than the k-mesh resolves. Here k is in the reciprocal axes of the conventional cell."]}, "run_times": {"this_property": ["r²SCAN single point with band energies, 2 runs (18 atoms, 400 k-points, bands at 252 k-points, spin-polarised): 47 to 98 s each on 16 vCPUs.", "BoltzTraP2, band interpolation and Boltzmann transport for one spin (18 atoms, 17 bands, 160 irreducible k-points): 2 s on 16 vCPUs (AMD EPYC).", "r²SCAN single point, 6 runs (spin-polarised): from 31 s (18 atoms, 192 k-points) to 85 s (36 atoms, 96 k-points) on 16 vCPUs, summing to 5.7 min.", "Together these used 2.2 vCPU-hours."]}}